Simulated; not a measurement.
{"formula": "Rb2UBr5", "space_group": "Pnma", "property": "magnetic ground state among collinear orders", "method": {"name": "r²SCAN+U (U = 1 eV on uranium)", "program": "dft", "known_error": "On oxides and halides of Ce and uranium we have tested it on only two measured magnets, which are too few to give its error."}, "notes": ["The moments are spins alone, and a site's is that within a sphere whose radius is about 0.4 of its atom's shortest bond.", "The values with spin–orbit coupling rest on a further run, with no atom moved and the spins started along c. All the others leave it out. A small change in an actinide's spin doesn't show that the coupling matters little.", "The moments on uranium are the spins alone, without the orbital moment, which opposes the spin and is usually as large or larger. The real moments on uranium, and their order, may be quite different, or they may vanish.", "In our tests on UO₂, CeO₂ and CeF₃, the gap in r²SCAN+U was about 1 to 3 eV too narrow (against the measured gaps in Chen and Kaltsoyannis, J. Phys. Chem. C 126, 11426, 2022; Lukens et al., Chemical Science, 2023; and Itoh et al., Journal of Luminescence, 2009).", "With spin–orbit coupling a gap in r²SCAN+U is usually too narrow, so it needn't be nearer the real one than the gap without."], "caution": "Some of these results are doubtful; see the notes after them.", "values": {"magnetic_order": "ferromagnetic", "kind_of_order_is_decided_in_this_method": false, "net_moment_μB_per_formula_unit": 3.0, "magnetisation_T": 0.12, "site_moments_μB": {"U": 2.79}, "with_spin_orbit": {"sizes_of_spin_moments_μB": {"U": 2.68}, "net_spin_moment_μB_per_formula_unit": 2.9}, "without_it_on_the_same_k_points": {"sizes_of_spin_moments_μB": {"U": 2.79}, "net_spin_moment_μB_per_formula_unit": 3.0}, "list_of_orders": [{"order": "spins opposed in none of the U–U pairs at 4.89 Å and half at 7.56 Å", "energy_meV_per_magnetic_atom": -0.1}, {"order": "parallel spins", "energy_meV_per_magnetic_atom": 0}, {"order": "spins opposed in none of the U–U pairs at 4.89 Å and all at 7.56 Å", "energy_meV_per_magnetic_atom": 0.2}, {"order": "spins opposed in half of the U–U pairs at 4.89 Å and none at 7.56 Å", "energy_meV_per_magnetic_atom": 0.5}, {"order": "spins opposed in all of the U–U pairs at 4.89 Å and half at 7.56 Å", "energy_meV_per_magnetic_atom": 1.3}]}, "structure": {"cell": {"a": 13.825, "b": 9.432, "c": 8.673}, "sites": [["Rb", "8d", 0.1711, 0.0069, 0.0607], ["U", "4c", 0.0047, 0.25, 0.5742], ["Br", "4c", 0.0081, 0.25, 0.9196], ["Br", "4c", 0.1818, 0.25, 0.3823], ["Br", "4c", 0.2968, 0.25, 0.8424], ["Br", "8d", 0.0743, 0.5446, 0.6663]], "relaxed_in": "r²SCAN+U (U = 1 eV on uranium)", "starting_structure": "a calculated one from the Materials Project"}, "ground_state": {"method": "r²SCAN+U", "program": "dft", "energy_above_hull_meV_per_atom": 0}, "notes_on_the_results": {"notes": ["By their coarse meshes of k-points, the list's energies can be several meV off.", "The magnetic order is undecided, since the lowest states are too close to rank with confidence. One of them has opposed spins and no net moment, and the values are for another.", "This is the lowest state found from ten collinear starts. The list's distances and energies, per U, are from rougher runs with fewer k-points, on the structure relaxed from parallel spins. With the full k-points, and relaxed only where that promised a gain, the best other state lies within 0.1 meV per U of it. In the rougher runs, an opposed order at +1.3 meV per U has a gap in r²SCAN+U that is 0.15 eV wider than parallel spins'. The list leaves out further states, from +0.6 up.", "The electrons with a U may settle in several states, and this is the lowest that a search found in this cell.", "The ground state's band edges weren't searched for again with spin–orbit coupling, so its gap with that may be too wide."]}}